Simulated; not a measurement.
{"formula": "CuAu4", "space_group": "I4/mmm", "property": "plasma frequency and Fermi velocity", "method": {"name": "r²SCAN", "program": "The DFT code and BoltzTraP2 26.3.1", "known_error": "In our tests on 28 metals, its plasma frequencies missed the measured ones by 13% in the median and were mostly too high, most of all in the magnets Fe and FeSn, at 1.7 and 2.6 times the measured."}, "notes": ["BoltzTraP2 interpolated the bands from 1596 irreducible k-points. The sums over the Fermi surface are at 300 K, without spin–orbit coupling. The plasma frequency is Drude's, unscreened. All electrons are taken to have one mean free path λ, which isn't calculated. Correlations that make electrons heavier are left out."], "caution": "The crystal's structure or ground state is in some doubt; see the notes after the results.", "structure": {"cell": {"a": 2.933, "c": 18.982}, "sites": [["Cu", "2a", 0, 0, 0], ["Au", "4e", 0, 0, 0.1963], ["Au", "4e", 0, 0, 0.4121]], "relaxed_in": "r²SCAN", "starting_structure": "a calculated one from the Alexandria database"}, "values": {"plasma_frequency_eV": 8.43, "rms_fermi_velocity_1e5_m_per_s": 12.7, "resistivity_times_mean_free_path_1e-16_ohm_m2": 9.0, "lowest_plasma_frequency_eV": 8.43, "highest_plasma_frequency_eV": 8.45, "resistivity_times_mean_free_path_along_best_axis_1e-16_ohm_m2": 8.87, "resistivity_times_mean_free_path_along_worst_axis_1e-16_ohm_m2": 9.28}, "ground_state": {"method": "r²SCAN", "program": "dft", "energy_above_hull_meV_per_atom": 1, "magnetic_order": "none"}, "notes_on_the_results": {"notes": ["The plasma frequency is 8.43 eV in the ab plane and 8.45 along c, with a root mean square of 8.43.", "The resistivity times λ is 8.87 × 10⁻¹⁶ Ω m² in the ab plane and 9.28 along c, with a harmonic mean of 9.00.", "The remaining notes are on the crystal's structure and ground state.", "Learned potentials relaxed some other structures of this formula and put them higher, and DFT didn't calculate them, so one may still be lower."]}, "run_times": {"this_property": ["r²SCAN single point with band energies, 5 runs (5 atoms, 675 k-points): from 10 s (bands at 106 k-points) to 15 s (bands at 245 k-points) on 4 vCPUs (AMD EPYC), summing to 65 s.", "r²SCAN single point with band energies, 3 runs (5 atoms, 675 k-points): from 7 s (bands at 798 k-points) to 11 s (bands at 572 k-points) on 16 vCPUs (AMD EPYC), summing to 27 s.", "BoltzTraP2, band interpolation and Boltzmann transport, 4 runs (5 atoms, 5 bands): from 11 s (245 irreducible k-points) to 26 s (1,596 irreducible k-points) on 4 vCPUs (AMD EPYC), summing to 62 s.", "Together these used 16 vCPU-minutes."]}}